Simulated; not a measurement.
{"formula": "Ba2AuPaTe5", "space_group": "Cmc2_1", "property": "orbital make-up of the electronic states", "method": {"name": "r²SCAN+rVV10, with Löwdin's projections of the states", "program": "our DFT code", "known_error": "In our tests on 61 crystals, our DFT code and VASP agreed within 0.05 eV on a centre and 1 point on a share nine times in ten, but another choice of orbitals often changes a share by 10 to 60% of itself, and typically moves a centre by 0.1 eV, or by 0.3 for an early metal's d and 0.7 for a metal's p."}, "notes": ["Our DFT code projects the states on free atoms' orbitals, made orthogonal by Löwdin's method, and our own script averages over energy, so counts and shares are approximate.", "A shell's centre is the mean energy of the middle 80% of its filled states, over all its element's atoms, and its marks are the means around their 10% and 90% points. Its count includes its share of the bonds, so a formally empty shell has one too.", "Energies are from the valence-band top, and states are counted down to −12 eV, or −17 for Ba 5p, Pa 6d, Te 5s and Te 5p. A shell may have gaps between its marks, so its centre is a mean and needn't be a level. Weight in a distant band can pull a mark far out, and the centre too.", "In reality the 5f states of Pa are much changed by spin–orbit coupling and by correlation, which are left out, so their figures are only a rough guide.", "The shares of the highest filled and the lowest empty state are means over any states that are degenerate with them. Those within 0.3 eV can differ, since a flatter band nearby can outweigh that state.", "The rest of the states lies in shells that aren't named, such as most elements' outer s, or in no orbital, as between the atoms. Most metals' empty p shells aren't projected on, so their neighbours' counts and shares take in part of that weight.", "The empty d shell of Ba is projected on for the shares, and not for the counts.", "The d shells of Ba and Pa are wide enough to take in part of the neighbours' states, so their weight in the filled states can be too high.", "These states are calculated without spin–orbit coupling, which would split Au 5d, Ba 5p and Te 5p, and could mix or swap the make-up of the band edges.", "The remaining notes are on the crystal's structure and ground state.", "Few compounds of Pa have been made, so a missing competing phase is likelier than usual.", "The ground state's band edges weren't searched for again with spin–orbit coupling, so its gap with that may be too wide. The ground state's two gaps alone don't show whether spin–orbit coupling has inverted the bands.", "Without spin–orbit coupling, a narrow gap in r²SCAN+rVV10 of a compound of Sb, Te, Hg or Tl can be too wide as well as too narrow.", "With spin–orbit coupling a gap in r²SCAN+rVV10 is usually too narrow, unless the bands are inverted, so it needn't be nearer the real one than the gap without."], "structure": {"cell": {"a": 4.534, "b": 19.788, "c": 13.886}, "sites": [["Ba", "4a", 0, 0.1101, 0], ["Ba", "4a", 0, 0.1202, 0.3636], ["Au", "4a", 0, 0.4267, 0.0929], ["Pa", "4a", 0, 0.1906, 0.6824], ["Te", "4a", 0, 0.0429, 0.6985], ["Te", "4a", 0, 0.2935, 0.0333], ["Te", "4a", 0, 0.3034, 0.3304], ["Te", "4a", 0, 0.3428, 0.6808], ["Te", "4a", 0, 0.4982, 0.9227]], "relaxed_in": "r²SCAN+rVV10", "starting_structure": "a calculated one from the Alexandria database"}, "values": {"filled_shells": {"Ba 5p": {"electrons_per_atom": 6.0, "centre_eV": -13.41, "lower_mark_eV": -13.6, "upper_mark_eV": -12.8}, "Au 5d": {"electrons_per_atom": 9.7, "centre_eV": -4.19, "lower_mark_eV": -4.9, "upper_mark_eV": -2.0}, "Pa 6d": {"electrons_per_atom": 2.9, "centre_eV": null, "lower_mark_eV": null, "upper_mark_eV": -1.3}, "Pa 5f": {"electrons_per_atom": 1.7, "centre_eV": -1.45, "lower_mark_eV": -3.2, "upper_mark_eV": -0.4}, "Te 5s": {"electrons_per_atom": 1.8, "centre_eV": -10.79, "lower_mark_eV": -11.8, "upper_mark_eV": -8.8}, "Te 5p": {"electrons_per_atom": 4.7, "centre_eV": -2.32, "lower_mark_eV": -4.4, "upper_mark_eV": -0.9}}, "shares_within_0.3_eV_of_the_valence_band_top_percent": {"Te 5p": 55, "Pa 5f": 18, "Au 5d": 10, "Pa 6d": 8, "Ba 5d": 5, "the rest": 4}, "shares_within_0.3_eV_of_the_conduction_band_bottom_percent": {"Pa 5f": 91, "Pa 6d": 3, "Te 5p": 2, "Ba 5d": 2, "Au 5d": 1, "the rest": 1}, "shares_of_the_highest_filled_state_percent": {"Te 5p": 57, "Pa 5f": 20, "Au 5d": 13, "Ba 5d": 5, "Pa 6d": 4, "the rest": 2}, "shares_of_the_lowest_empty_state_percent": {"Pa 5f": 94, "Pa 6d": 2, "Ba 5d": 1, "Te 5p": 1, "the rest": 1}}, "ground_state": {"method": "r²SCAN+rVV10", "program": "our DFT code", "energy_above_hull_meV_per_atom": 0, "magnetic_order": "none"}, "notes_on_the_results": {"notes": ["Part of Pa 6d lies far down, among the s bands, which pull its lower mark down to −10.9 eV, and can pull its centre too, which comes out at −3.82 eV, so neither is given as a value.", "The highest energy at which Ba 5p holds most of the states is −13.19 eV, and the next band begins 1.20 eV above that."]}, "run_times": {"this_property": ["Our DFT code, r²SCAN+rVV10 single point with density of states, 2 runs (18 atoms, 147 k-points, 676-point k-mesh for the density of states): 8.5 to 14 min each on 16 vCPUs (Intel Xeon).", "Of these, the runs added for the analysis of the shells (methods run: r²SCAN+rVV10) used 2.3 vCPU-hours.", "Of these, the runs added for the analysis of the band edges (methods run: r²SCAN+rVV10) used 3.9 vCPU-hours.", "A calculation may also rest on runs that weren't added for it."]}}